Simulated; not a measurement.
{"material": "Ga(010) on GaN(11−20) (wurtzite structure)", "family": "metal films on covalent crystals", "design": {"metal": "Ga(010)", "substrate": "GaN(11-20)"}, "interface": "Ga(010) on GaN(11−20) (wurtzite structure)", "metal_structure": "α-gallium", "model": "A clean film on a clean face, at 0 K. It is strained to a common cell with at least six of its atoms to a layer, and never to a smaller one or a multiple of that, even where the two lattices match, so it usually meets the face at many different sites. The work of adhesion is the work to part them, or twice the metal's surface energy if that is less. The contact angle follows from it by the Young–Dupré equation.", "method": "r²SCAN+rVV10 with PAW at 450 eV, in the DFT code. The learned potential PET-MAD searched for the face's reconstruction and the film's placing, and DFT relaxed the lowest that it found, with the ceramic's lower half held and the film's outer layers rigid. There is no dipole correction. Each material's crystal and surface energy, and an insulator's band edges, were calculated once beforehand, and aren't among this design's timed runs.", "check_against_measurements": {"summary": "This method failed its check. The work of adhesion was compared with published wetting, mostly read at second hand. Nearly all is of liquid drops, whose works were divided by 0.78, the median ratio of the liquids' measured tensions to the calculated surface energies. On 27 pairs, changes were 0.65 J/m² off, where 0.45 was allowed and predicting none gives 0.61, and the values were 0.7 J/m² too high on average, perhaps because the measured faces were oxidised. Changes of metal on one crystal were 0.44 off, against 0.70, and changes of crystal 0.92, against 0.36. The angle was not scored, and the height and the barrier are unchecked. Only six of the listed crystals were compared, and no film of Sb, Bi or a compound.", "properties": {}}, "known_limit": "The work to part is the strained film's, while the metal's surface energy is the unstrained one. The contact angle, the cap on the work of adhesion and any interface energy therefore mix the two, and may be biased where the strain changes the film's area by over 5%, as it does in this cell. The size of that bias wasn't calculated.", "warnings": ["To fit the cell, the film is strained by over 7% in one direction, far more than a thick film would hold. The work to part is that strained film's, while the metal's surface energy, which sets the contact angle and caps the work of adhesion, is the unstrained one."], "caution": "Some of these results are doubtful; see the notes after them.", "work_of_adhesion_J_per_m2": 1.87, "work_to_part_J_per_m2": 1.87, "work_to_part_before_sides_relax_J_per_m2": 2.81, "work_to_part_by_PET_MAD_J_per_m2": 1.61, "given_back_as_sides_relax_J_per_m2": {"film": 0.32, "ceramic": 0.62}, "contact_angle_degrees": 65, "metal_surface_energy_J_per_m2": 1.32, "ceramic_surface_energy_mean_of_both_faces_J_per_m2": 2.18, "first_layer_above_highest_ceramic_atom_angstrom": 1.75, "first_layer_to_nearest_ceramic_atom": {"Ga–Ga": {"least_angstrom": 2.47, "mean_angstrom": 2.72, "film_atoms": 12, "film_atoms_near_the_least": 7, "near_means_within_angstrom": 0.35}, "Ga–N": {"least_angstrom": 1.91, "mean_angstrom": 2.47, "film_atoms": 12, "film_atoms_near_the_least": 8, "near_means_within_angstrom": 0.35}}, "in_the_top_angstrom_of_a_cell_of_the_bare_face": "2 N and 2 Ga", "area_angstrom2": 113.8, "film_principal_strains": [0.0454, -0.094], "angle_as_laid_between_film_shortest_in_plane_bond_and_face_shortest_repeat_degrees": 28.3, "k_mesh": [3, 3, 1], "electron_barrier_with_HSE06_edges_eV": 1.14, "ceramic_HSE06_gap_on_its_mesh_eV": 3.25, "barrier_range_over_the_middle_atoms_eV": 0.14, "barrier_definition": "The bulk's HSE06 conduction edge, lined up on the electrostatic potential at the slab's middle atoms, less the slab's r²SCAN+rVV10 Fermi level. The range is the span of those atoms' line-ups. That span is between single sites of a thin, relaxed slab, and isn't the mean's error. In 173 test designs the innermost atoms alone moved the mean by at most about 0.25 eV.", "bulk_HSE06_and_r2SCAN_edges_seconds_on_16_CPUs": 12, "crystals": ["Ga is indexed in Cmce, with a = 4.461 Å, b = 7.564 Å, c = 4.491 Å, as DFT relaxed it."], "structure_relaxed_by_PET_MAD": {"cell_angstrom": [[0.0, -10.345, 0.0], [11.003, -5.173, 0.0], [0.0, 0.0, 30.255]], "elements": ["Ga", "Ga", "Ga", "Ga", "Ga", "Ga", "Ga", "Ga", "N", "N", "N", "N", "N", "N", "N", "N", "Ga", "Ga", "Ga", "Ga", "N", "N", "N", "N", "Ga", "Ga", "Ga", "Ga", "N", "N", "N", "N", "Ga", "Ga", "Ga", "Ga", "Ga", "Ga", "Ga", "Ga", "N", "N", "N", "N", "N", "N", "N", "N", "Ga", "Ga", "Ga", "Ga", "Ga", "Ga", "Ga", "Ga", "N", "N", "N", "N", "N", "N", "N", "N", "Ga", "Ga", "Ga", "Ga", "Ga", "Ga", "Ga", "Ga", "N", "N", "N", "N", "N", "N", "N", "N", "Ga", "Ga", "Ga", "Ga", "N", "N", "N", "N", "Ga", "Ga", "Ga", "Ga", "N", "N", "N", "N", "Ga", "Ga", "Ga", "Ga", "Ga", "Ga", "Ga", "Ga", "Ga", "Ga", "Ga", "Ga", "Ga", "Ga", "Ga", "Ga", "Ga", "Ga", "Ga", "Ga", "Ga", "Ga", "Ga", "Ga", "Ga", "Ga", "Ga", "Ga", "Ga", "Ga", "Ga", "Ga", "Ga", "Ga", "Ga", "Ga", "Ga", "Ga", "Ga", "Ga", "Ga", "Ga", "Ga", "Ga", "Ga", "Ga", "Ga", "Ga", "Ga", "Ga", "Ga", "Ga", "Ga", "Ga", "Ga", "Ga", "Ga", "Ga", "Ga", "Ga", "Ga", "Ga", "Ga", "Ga", "Ga", "Ga", "Ga", "Ga", "Ga", "Ga", "Ga", "Ga"], "positions_angstrom": [[2.011, -5.296, 5.707], [2.011, -10.469, 5.707], [7.513, -5.296, 5.707], [7.513, -10.469, 5.707], [3.49, -7.882, 5.707], [3.49, -2.71, 5.707], [8.991, -7.882, 5.707], [8.991, -13.055, 5.707], [1.822, -7.106, 5.5], [1.822, -1.934, 5.5], [7.323, -7.106, 5.5], [7.323, -12.279, 5.5], [3.679, -9.693, 5.5], [3.679, -4.52, 5.5], [9.18, -9.693, 5.5], [9.18, -4.52, 5.5], [0.906, -7.758, 7.051], [0.906, -2.586, 7.051], [6.407, -7.758, 7.051], [6.407, -12.931, 7.051], [0.911, -9.704, 7.08], [0.911, -4.531, 7.08], [6.413, -9.704, 7.08], [6.413, -4.531, 7.08], [4.595, -5.172, 7.051], [4.595, -10.345, 7.051], [10.097, -5.172, 7.051], [10.097, -10.345, 7.051], [4.59, -7.117, 7.08], [4.59, -12.29, 7.08], [10.091, -7.117, 7.08], [10.091, -12.29, 7.08], [1.834, -5.181, 8.689], [1.834, -10.354, 8.689], [7.335, -5.181, 8.689], [7.335, -10.354, 8.689], [3.668, -7.767, 8.689], [3.668, -2.595, 8.689], [9.169, -7.767, 8.689], [9.169, -12.94, 8.689], [1.834, -7.13, 8.689], [1.834, -1.957, 8.689], [7.335, -7.13, 8.689], [7.335, -12.303, 8.689], [3.668, -9.716, 8.689], [3.668, -4.544, 8.689], [9.169, -9.716, 8.689], [9.169, -4.544, 8.689], [4.566, -5.172, 10.28], [4.573, -10.352, 10.273], [10.093, -5.183, 10.269], [10.103, -10.354, 10.262], [0.918, -7.762, 10.28], [0.928, -2.61, 10.271], [6.422, -7.754, 10.276], [6.424, -12.937, 10.265], [4.581, -7.123, 10.266], [4.592, -12.3, 10.278], [10.097, -7.133, 10.284], [10.091, -12.303, 10.276], [0.924, -9.715, 10.293], [0.939, -4.563, 10.328], [6.406, -9.704, 10.274], [6.403, -4.539, 10.269], [1.827, -5.199, 11.971], [1.799, -10.365, 11.898], [7.33, -5.166, 11.842], [7.349, -10.333, 11.832], [3.646, -7.773, 11.816], [3.697, -2.591, 11.865], [9.183, -7.763, 11.876], [9.189, -12.94, 11.864], [1.802, -7.159, 11.929], [1.86, -1.965, 11.863], [7.35, -7.115, 11.881], [7.362, -12.276, 11.855], [3.647, -9.721, 11.897], [3.656, -4.535, 11.906], [9.179, -9.708, 11.849], [9.163, -4.543, 11.861], [0.91, -7.855, 13.544], [0.981, -2.581, 13.462], [6.452, -7.722, 13.496], [6.488, -12.896, 13.456], [0.8, -9.82, 13.52], [0.884, -4.521, 13.589], [6.46, -9.689, 13.448], [6.424, -4.475, 13.419], [4.621, -5.144, 13.475], [4.631, -10.309, 13.457], [9.929, -5.218, 13.523], [10.042, -10.336, 13.461], [4.614, -7.099, 13.344], [4.671, -12.268, 13.449], [10.109, -7.175, 13.5], [10.09, -12.298, 13.478], [12.083, -20.224, 15.589], [12.508, -16.007, 15.065], [19.933, -28.174, 15.051], [18.227, -22.673, 15.817], [14.501, -17.783, 14.967], [14.479, -23.088, 14.798], [14.702, -20.53, 15.801], [14.776, -14.997, 15.861], [12.255, -22.824, 16.079], [20.469, -23.63, 15.119], [18.698, -20.248, 14.924], [18.666, -25.684, 14.917], [11.454, -17.882, 16.869], [10.055, -14.098, 17.032], [18.733, -26.307, 17.397], [16.907, -20.88, 17.063], [15.726, -16.909, 17.188], [14.662, -22.82, 17.41], [13.788, -18.783, 17.397], [12.639, -25.099, 17.277], [10.248, -21.494, 17.108], [20.189, -21.744, 17.184], [17.735, -28.754, 16.95], [16.862, -24.37, 17.054], [14.614, -19.981, 19.548], [12.78, -15.671, 19.548], [10.946, -21.706, 19.548], [20.115, -22.568, 19.548], [18.281, -18.257, 19.548], [16.448, -24.292, 19.548], [13.385, -22.266, 19.548], [11.551, -17.955, 19.548], [20.72, -29.163, 19.548], [18.886, -24.852, 19.548], [17.053, -20.542, 19.548], [15.219, -26.576, 19.548], [13.697, -17.826, 20.973], [11.863, -23.861, 20.973], [10.029, -19.55, 20.973], [19.198, -20.412, 20.973], [17.364, -26.447, 20.973], [15.531, -22.137, 20.973], [12.468, -20.11, 20.973], [10.634, -15.8, 20.973], [19.803, -27.008, 20.973], [17.97, -22.697, 20.973], [16.136, -18.386, 20.973], [14.302, -24.421, 20.973], [12.78, -20.844, 23.33], [10.946, -16.533, 23.33], [20.115, -27.74, 23.33], [18.281, -23.43, 23.33], [16.448, -19.119, 23.33], [14.614, -25.154, 23.33], [15.219, -21.404, 23.33], [13.385, -17.093, 23.33], [11.551, -23.128, 23.33], [20.72, -23.99, 23.33], [18.886, -19.68, 23.33], [17.053, -25.714, 23.33], [11.863, -18.688, 24.755], [10.029, -14.378, 24.755], [19.198, -25.585, 24.755], [17.364, -21.274, 24.755], [15.531, -16.964, 24.755], [13.697, -22.999, 24.755], [14.302, -19.248, 24.755], [12.468, -25.283, 24.755], [10.634, -20.973, 24.755], [19.803, -21.835, 24.755], [17.97, -27.87, 24.755], [16.136, -23.559, 24.755]]}, "structure_relaxed_by_DFT": {"cell_angstrom": [[0.0, -10.345, 0.0], [11.003, -5.173, 0.0], [0.0, 0.0, 30.255]], "elements": ["Ga", "Ga", "Ga", "Ga", "Ga", "Ga", "Ga", "Ga", "N", "N", "N", "N", "N", "N", "N", "N", "Ga", "Ga", "Ga", "Ga", "N", "N", "N", "N", "Ga", "Ga", "Ga", "Ga", "N", "N", "N", "N", "Ga", "Ga", "Ga", "Ga", "Ga", "Ga", "Ga", "Ga", "N", "N", "N", "N", "N", "N", "N", "N", "Ga", "Ga", "Ga", "Ga", "Ga", "Ga", "Ga", "Ga", "N", "N", "N", "N", "N", "N", "N", "N", "Ga", "Ga", "Ga", "Ga", "Ga", "Ga", "Ga", "Ga", "N", "N", "N", "N", "N", "N", "N", "N", "Ga", "Ga", "Ga", "Ga", "N", "N", "N", "N", "Ga", "Ga", "Ga", "Ga", "N", "N", "N", "N", "Ga", "Ga", "Ga", "Ga", "Ga", "Ga", "Ga", "Ga", "Ga", "Ga", "Ga", "Ga", "Ga", "Ga", "Ga", "Ga", "Ga", "Ga", "Ga", "Ga", "Ga", "Ga", "Ga", "Ga", "Ga", "Ga", "Ga", "Ga", "Ga", "Ga", "Ga", "Ga", "Ga", "Ga", "Ga", "Ga", "Ga", "Ga", "Ga", "Ga", "Ga", "Ga", "Ga", "Ga", "Ga", "Ga", "Ga", "Ga", "Ga", "Ga", "Ga", "Ga", "Ga", "Ga", "Ga", "Ga", "Ga", "Ga", "Ga", "Ga", "Ga", "Ga", "Ga", "Ga", "Ga", "Ga", "Ga", "Ga", "Ga", "Ga", "Ga", "Ga"], "positions_angstrom": [[2.011, -5.296, 5.707], [2.011, -10.469, 5.707], [7.513, -5.296, 5.707], [7.513, -10.469, 5.707], [3.49, -7.882, 5.707], [3.49, -2.71, 5.707], [8.991, -7.882, 5.707], [8.991, -13.055, 5.707], [1.822, -7.106, 5.5], [1.822, -1.934, 5.5], [7.323, -7.106, 5.5], [7.323, -12.279, 5.5], [3.679, -9.693, 5.5], [3.679, -4.52, 5.5], [9.18, -9.693, 5.5], [9.18, -4.52, 5.5], [0.906, -7.758, 7.051], [0.906, -2.586, 7.051], [6.407, -7.758, 7.051], [6.407, -12.931, 7.051], [0.911, -9.704, 7.08], [0.911, -4.531, 7.08], [6.413, -9.704, 7.08], [6.413, -4.531, 7.08], [4.595, -5.172, 7.051], [4.595, -10.345, 7.051], [10.097, -5.172, 7.051], [10.097, -10.345, 7.051], [4.59, -7.117, 7.08], [4.59, -12.29, 7.08], [10.091, -7.117, 7.08], [10.091, -12.29, 7.08], [1.834, -5.181, 8.689], [1.834, -10.354, 8.689], [7.335, -5.181, 8.689], [7.335, -10.354, 8.689], [3.668, -7.767, 8.689], [3.668, -2.595, 8.689], [9.169, -7.767, 8.689], [9.169, -12.94, 8.689], [1.834, -7.13, 8.689], [1.834, -1.957, 8.689], [7.335, -7.13, 8.689], [7.335, -12.303, 8.689], [3.668, -9.716, 8.689], [3.668, -4.544, 8.689], [9.169, -9.716, 8.689], [9.169, -4.544, 8.689], [4.566, -5.175, 10.284], [4.571, -10.358, 10.276], [10.096, -5.183, 10.269], [10.107, -10.356, 10.261], [0.92, -7.762, 10.287], [0.931, -2.612, 10.272], [6.42, -7.757, 10.277], [6.423, -12.943, 10.263], [4.583, -7.122, 10.246], [4.594, -12.302, 10.264], [10.103, -7.133, 10.271], [10.096, -12.302, 10.262], [0.925, -9.714, 10.283], [0.942, -4.562, 10.315], [6.401, -9.705, 10.258], [6.401, -4.542, 10.258], [1.834, -5.198, 11.968], [1.8, -10.359, 11.9], [7.332, -5.17, 11.838], [7.348, -10.342, 11.818], [3.651, -7.781, 11.801], [3.703, -2.597, 11.861], [9.18, -7.765, 11.864], [9.193, -12.94, 11.858], [1.806, -7.157, 11.919], [1.868, -1.96, 11.843], [7.354, -7.116, 11.858], [7.366, -12.281, 11.822], [3.65, -9.726, 11.879], [3.666, -4.538, 11.894], [9.175, -9.707, 11.823], [9.164, -4.541, 11.836], [0.912, -7.84, 13.565], [0.973, -2.558, 13.444], [6.464, -7.725, 13.488], [6.506, -12.899, 13.443], [0.802, -9.813, 13.509], [0.877, -4.502, 13.551], [6.477, -9.698, 13.419], [6.442, -4.484, 13.411], [4.624, -5.153, 13.49], [4.632, -10.301, 13.466], [9.922, -5.209, 13.513], [10.035, -10.326, 13.449], [4.634, -7.117, 13.295], [4.677, -12.269, 13.42], [10.104, -7.165, 13.472], [10.083, -12.29, 13.463], [12.098, -20.208, 15.561], [12.494, -16.036, 15.06], [19.86, -28.124, 15.031], [18.239, -22.696, 15.793], [14.576, -17.783, 15.003], [14.48, -23.024, 14.768], [14.677, -20.599, 15.773], [14.784, -14.977, 15.796], [12.228, -22.794, 16.067], [20.508, -23.622, 15.119], [18.72, -20.262, 14.931], [18.688, -25.621, 14.913], [11.498, -17.952, 16.894], [9.99, -14.086, 17.033], [18.664, -26.265, 17.358], [16.856, -20.914, 17.041], [15.854, -16.83, 17.187], [14.584, -22.897, 17.407], [13.897, -18.799, 17.381], [12.611, -25.1, 17.242], [10.204, -21.486, 17.106], [20.259, -21.772, 17.151], [17.803, -28.834, 16.994], [16.833, -24.328, 17.057], [14.614, -19.972, 19.544], [12.78, -15.662, 19.544], [10.946, -21.696, 19.544], [20.115, -22.558, 19.544], [18.281, -18.248, 19.544], [16.448, -24.283, 19.544], [13.385, -22.257, 19.544], [11.551, -17.946, 19.544], [20.72, -29.154, 19.544], [18.886, -24.843, 19.544], [17.053, -20.532, 19.544], [15.219, -26.567, 19.544], [13.697, -17.817, 20.969], [11.863, -23.852, 20.969], [10.029, -19.541, 20.969], [19.198, -20.403, 20.969], [17.364, -26.438, 20.969], [15.531, -22.128, 20.969], [12.468, -20.101, 20.969], [10.634, -15.791, 20.969], [19.803, -26.998, 20.969], [17.97, -22.688, 20.969], [16.136, -18.377, 20.969], [14.302, -24.412, 20.969], [12.78, -20.834, 23.326], [10.946, -16.524, 23.326], [20.115, -27.731, 23.326], [18.281, -23.421, 23.326], [16.448, -19.11, 23.326], [14.614, -25.145, 23.326], [15.219, -21.394, 23.326], [13.385, -17.084, 23.326], [11.551, -23.119, 23.326], [20.72, -23.981, 23.326], [18.886, -19.67, 23.326], [17.053, -25.705, 23.326], [11.863, -18.679, 24.751], [10.029, -14.368, 24.751], [19.198, -25.576, 24.751], [17.364, -21.265, 24.751], [15.531, -16.955, 24.751], [13.697, -22.99, 24.751], [14.302, -19.239, 24.751], [12.468, -25.274, 24.751], [10.634, -20.964, 24.751], [19.803, -21.826, 24.751], [17.97, -27.86, 24.751], [16.136, -23.55, 24.751]]}, "notes_on_the_results": {"warnings": ["The first layer's atoms have moved sideways against one another by 1.3 Å in rms, so that layer has turned or rearranged under the rest of the film, and the results are for that structure. In PET-MAD this placing takes 1.61 J/m² to part, against a median of 1.49 for all 16.", "Ga(010) is a costly face of α-Ga (1.32 J/m², against 0.75 for (100) by the same method), so it overstates how strongly gallium can hold."]}, "run_times": ["search of a film's placings with PET-MAD (168 atoms): 233 s on 16 vCPUs (AMD EPYC).", "r²SCAN+rVV10 relaxation of a slab, 6 runs (72 to 168 atoms): 41 to 1,302 s each on 16 vCPUs (AMD EPYC, Intel Xeon).", "r²SCAN+rVV10 levels of a slab (168 atoms): 196 s on 16 vCPUs (Intel Xeon)."]}